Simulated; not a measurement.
{"formula": "Zn2Si2AsP3", "space_group": "C2", "property": "effective masses", "method": {"name": "r²SCAN without spin–orbit coupling or phonons, as the bare bands' conductivity masses, averaged over each edge's carriers at 300 K", "program": "The DFT code and BoltzTraP2 26.3.1", "known_error": "In our tests against HSE06 with spin–orbit coupling, r²SCAN's mean masses were 8% off for the electrons of 12 semiconductors and 13% off for the holes of nine, which were mostly too light."}, "notes": ["A carrier's mass is the harmonic mean over directions.", "The distance to the next band is the least at one k-point, among the states within 0.1 eV of the edge.", "The remaining notes are on the crystal's structure and ground state.", "The gap in r²SCAN is typically 20 to 30% too narrow, by our tests."], "values": {"electron_mass_mₑ": 0.39, "electron_masses_by_direction_mₑ": {"at 7° from c": 0.31, "along b": 0.44, "at 7° from the normal to the bc plane": 0.45}, "electron_density_of_states_mass_mₑ": 0.75, "effective_density_of_conduction_states_at_300_K_per_cm3": 1.6e+19, "conduction_bottom_at": "Γ", "distance_to_the_next_conduction_band_eV": 0.18, "hole_mass_mₑ": 0.4, "hole_masses_by_direction_mₑ": {"at 23° from the normal to the ab plane": 0.25, "along b": 0.45, "at 23° from a": 0.83}, "hole_density_of_states_mass_mₑ": 0.49, "effective_density_of_valence_states_at_300_K_per_cm3": 8.5e+18, "valence_top_at": "Γ", "distance_to_the_next_valence_band_eV": 0.07}, "structure": {"cell": {"a": 11.867, "b": 5.424, "c": 5.443, "beta": 116.99}, "sites": [["Zn", "4c", 0.1287, 0, 0.8704], ["Si", "4c", 0.1269, 0.5136, 0.3824], ["As", "2a", 0, 0.2698, 0], ["P", "2b", 0, 0.7427, 0.5], ["P", "4c", 0.2499, 0.7595, 0.268]], "relaxed_in": "r²SCAN", "starting_structure": "a calculated one from the Materials Project"}, "ground_state": {"method": "r²SCAN", "program": "dft", "energy_above_hull_meV_per_atom": 4, "magnetic_order": "none"}, "run_times": {"this_property": ["r²SCAN single point with band energies (8 atoms, 60 k-points, bands at 94 k-points): 12 s on 4 vCPUs (AMD EPYC).", "r²SCAN single point with band energies, 4 runs (8 atoms, 60 k-points): from 8 s (bands at 261 k-points) to 11 s (bands at 320 k-points) on 16 vCPUs (AMD EPYC), summing to 40 s.", "BoltzTraP2, band interpolation and Boltzmann transport (8 atoms, 7 bands, 616 irreducible k-points): 6 s on 4 vCPUs (AMD EPYC).", "Together these used 12 vCPU-minutes."]}}